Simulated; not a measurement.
{"fragment": "MoH2Cp2", "formula": "MoC10H12", "abbreviations": {"Cp": "cyclopentadienyl, C5H5"}, "face": "Mo(111)", "about": "Part of a network of reactions for the thermal atomic layer deposition of Mo on itself. The slab was cut from the crystal at rev-vdW-DF2's lattice (a = 3.149 Å), and is 9.7 Å thick, with its lowest 50% of atoms held. In rev-vdW-DF2 its surface energy is 8% above that of the lowest face that was tried, (110). In rev-vdW-DF2's tests of this slab with Cl, CO and an adatom, a finer k-mesh than the energies' moved an energy of adsorption by up to 0.03 eV (1.5%), a wider cell (where the site was the same) by 0.010 eV (0.6%), and more held layers by 0.06 eV (3.7%), where the percentages are of those energies' mean size.", "method": "Plane-wave PAW DFT. rev-vdW-DF2 made the structures and vibrations, from starts that learned potentials proposed, and r²SCAN+rVV10, optB88-vdW and RPBE are single points on those structures. optB88-vdW is close kin to rev-vdW-DF2, so their agreement shows little, and RPBE has no dispersion, so it binds large fragments too weakly. A star marks what is adsorbed. Each fragment is alone in its cell on a clean face, where a film that grows is crowded and rough. Energies are electronic, with no zero-point energy unless they say so. The slab is Mo108, with its lowest 54 atoms held, in a cell of 1.55 nm² by 27.5 Å, with a dipole correction. Its k-mesh is 2×2 shifted for structures and 2×2 shifted for energies, which are extrapolated from a Gaussian smearing of 0.2 eV. Each energy had a search for lower electronic states. rev-vdW-DF2's also tested for a magnet, and the other methods have spin only where it found one. Free molecules and solids were relaxed in rev-vdW-DF2 too, in cells and meshes of their own, and each method has one cutoff for them and the slab. Atoms count as bonded within 1.22 times the sum of their covalent radii plus 0.1 Å, and hollows of different stacking aren't told apart. Wavenumbers are with the slab held still, so by the reduced mass the stretch of a bond to one of its atoms is too low, by up to about half where that atom is much the lighter.", "search": "The learned potential PET-MAD relaxed 112 starts, which were made by bringing the free molecule down onto the face, and as that could put its centre on the slab, 24 more that were docked. It then tried 96 changes to the lowest. Another learned potential relaxed 144 more starts. DFT relaxed 5 of the proposed structures. Its state came from none of those searches' starts, but from a second search or a saddle's descent.", "known_errors": ["Against 9 binding energies of H, O and small molecules on Ru, Rh and Ir, derived from measurements, the mean absolute error was 0.33 eV (29% of the mean size) in rev-vdW-DF2, 0.49 (43%) in r²SCAN+rVV10, 0.33 (29%) in optB88-vdW and 0.29 (25%) in RPBE. In rev-vdW-DF2, all of them were too strong. RPBE's error is mostly that of NH₃ and two alkanes, which it binds too weakly or not at all. In rev-vdW-DF2, 7 differences between them of over 0.2 eV (0.61 on average) were 25% off, and 100% had the right sign. So rev-vdW-DF2 missed our pass mark (0.2 eV and 25%, with differences under 50% off and 85% right in sign). Trends between faces are barely tested. No measured case had a halogen, a precursor or a large ligand, or was on Mo or a compound.", "In all 26 whole reactions that were checked against tabulated enthalpies (of metal halides, carbonyls and RuO₄), all four methods put the way from the gaseous precursor to the film too far uphill, by a mean 1.6 to 1.9 eV a molecule (47% to 57% of the mean size). Their spread doesn't show this error, and how it's shared among the steps is unknown.", "A random 75 early fragments were searched again, about three times as hard and from another seed. In rev-vdW-DF2 that found a state over 0.1 eV lower (3% of a mean formation energy) in 6 of them, by at most 0.8 eV. The larger ones among them had had about 50 to 65 starts on PET-MAD, where later ones have 112."], "first_starts_that_became_something_else_on_PET-MAD": {"MoHCp2* + H*": 7, "MoH3(Cp)* + cyclo[CCHCHCHCH]*": 2, "MoH2(cyclo[CCHCHCHCH])(Cp)* + H*": 1, "MoH3(cyclo[CCHCHCHCH])(Cp)*": 1, "others": 2}, "adsorption_energy_eV": {"reaction": "MoH2Cp2(g) → MoH2Cp2*", "rev-vdW-DF2": -5.24, "r²SCAN+rVV10": -5.76, "optB88-vdW": -5.02, "RPBE": -2.78, "range": "2.98 eV, 63% of their mean size (0.74 eV without RPBE)", "signs": "agree"}, "formation_energy_eV": {"reaction": "Mo(solid) + 10 CH4(g) → MoH2Cp2* + 14 H2(g)", "rev-vdW-DF2": 6.55, "r²SCAN+rVV10": 7.41, "optB88-vdW": 6.76, "RPBE": 10.34, "range": "3.79 eV, 49% of their mean size (0.86 eV without RPBE)", "signs": "agree"}, "desorption": {"about": "Whole, by detailed balance with an ideal gas, assuming that every collision sticks with no barrier, on 15 sites a nm². It may react sooner. The adsorbate's atoms vibrate harmonically on a rigid slab, with imaginary modes and those under 50 cm⁻¹ raised to that, which understates the entropy of what is loosely bound.", "°C": [200, 300, 400], "rev-vdW-DF2_zero_point_change_on_adsorbing_eV": -0.22, "free_energy_of_adsorption_at_10_Pa_eV": {"rev-vdW-DF2": [-4.04, -3.76, -3.48], "r²SCAN+rVV10": [-4.56, -4.28, -4.01], "optB88-vdW": [-3.82, -3.54, -3.26], "RPBE": [-1.58, -1.3, -1.02]}, "log10_rate_constant_per_s": {"rev-vdW-DF2": [-39.3, -29.3, -22.4], "r²SCAN+rVV10": [-44.9, -34.0, -26.3], "optB88-vdW": [-36.9, -27.4, -20.7], "RPBE": [-13.1, -7.7, -4.0], "range": [31.8, 26.3, 22.3], "range_without_RPBE": [8.0, 6.6, 5.6]}}, "in_rev-vdW-DF2": {"bonded": "Mo to 7 Mo; C to 2 Mo (×2); C to 1 Mo (×7); H to 1 Mo; H to 2 Mo (×2)", "bonds_to_the_slab_Å": {"Mo1–Mo(s)": [2.52, 2.65, 2.72, 2.84, 3.01, 3.08, 3.08], "C2–Mo(s)": [2.52, 2.54], "C6–Mo(s)": [2.6], "C8–Mo(s)": [2.4], "C10–Mo(s)": [2.23, 2.37], "H11–Mo(s)": [2.06], "C12–Mo(s)": [2.31], "C14–Mo(s)": [2.35], "C16–Mo(s)": [2.43], "C18–Mo(s)": [2.45], "C20–Mo(s)": [2.38], "H22–Mo(s)": [1.95, 2.02], "H23–Mo(s)": [1.93, 1.97]}, "own_bonds_Å": {"Mo1–C4": 2.23, "C2–C4": 1.46, "Mo1–C6": 2.62, "C4–C6": 1.45, "C6–C8": 1.43, "C2–C10": 1.48, "C8–C10": 1.48, "C10–H11": 1.14, "Mo1–C12": 2.56, "C12–C14": 1.44, "C14–C16": 1.42, "C16–C18": 1.43, "C12–C20": 1.44, "C18–C20": 1.41, "Mo1–H22": 2.02, "Mo1–H23": 2.04}, "bader_charge_e": -1.81, "bader_charges_e": {"Mo1": 0.57, "C2": -0.25, "C4": -0.2, "C6": -0.17, "C8": -0.18, "C10": -0.31, "C12": -0.23, "C14": -0.12, "C16": -0.14, "C18": -0.12, "C20": -0.12}, "work_function_eV": {"clean": 4.27, "with_it": 3.7}, "d_band_centre_of_the_bonded_atoms_when_clean_eV": -0.16, "largest_move_of_a_slab_atom_Å": 0.38, "wavenumbers_cm-1": "61 91 93 121 136 152 166 178 191 201 237 249 290 298 348 559 566 568 589 653 666 701 734 740 746 753 759 770 780 799 824 845 850 852 861 884 912 951 970 975 991 1013 1024 1027 1041 1071 1091 1138 1166 1199 1205 1209 1279 1314 1320 1336 1347 1383 1390 2499 2883 3013 3057 3065 3072 3088 3102 3136 3143", "poses_and_their_eV_above_it_on_the_structures_mesh": [["Mo to 7 Mo; C to 2 Mo (×2); C to 1 Mo (×7); H to 1 Mo; H to 2 Mo (×2)", 0.0], ["Mo to 6 Mo; C to 1 Mo (×3); C to 2 Mo (×2); H to 1 Mo; H to 2 Mo (×2)", 1.5], ["Mo to 3 Mo; C to 1 Mo (×2); C to 2 Mo (×2); H to 2 Mo (×2)", 1.76]], "structure_Å": "Mo1 0.00 0.00 0.95; C2 1.66 -1.98 1.82; H3 1.39 -3.04 1.98; C4 1.10 -0.92 2.66; H5 0.43 -1.13 3.50; C6 2.03 0.18 2.60; H7 1.97 1.07 3.23; C8 3.21 -0.22 1.89; H9 4.18 0.26 2.03; C10 3.07 -1.64 1.50; H11 3.83 -2.36 1.94; C12 -1.69 1.04 2.56; H13 -0.77 0.66 3.02; C14 -1.99 2.43 2.37; H15 -1.28 3.26 2.44; C16 -3.38 2.54 2.14; H17 -3.95 3.48 2.06; C18 -3.95 1.24 2.19; H19 -5.01 0.99 2.10; C20 -2.92 0.31 2.46; H21 -3.04 -0.76 2.60; H22 -1.24 -1.59 1.10; H23 0.67 1.93 1.08; Mo(s) -0.03 -0.05 -1.56; Mo(s) 2.27 -1.41 -0.58; Mo(s) -0.01 2.55 -0.66; Mo(s) -2.25 -1.38 -0.63; Mo(s) -0.02 -2.71 0.09; Mo(s) -2.34 1.26 0.35; Mo(s) 2.25 1.21 0.22; Mo(s) 4.59 -2.73 0.06"}, "doubts": ["Some of these results are doubtful; see the notes after them."], "notes_on_the_results": {"doubts": ["It has a ring that lies on the slab, and holds its Mo by only one carbon, so it's well on the way to splitting.", "In DFT 2 of its 5 starts didn't stay whole, and the lowest of those became MoH2(Cp)* + (Cp)*, so this minimum may be a high and short-lived one, whose energy is no guide to how strongly the face binds it."]}, "run_times": ["a search for a fragment's poses with the learned potential PET-MAD (131 atoms): 1,818 s on 16 vCPUs (Intel Xeon).", "relaxations with a learned potential, and not DFT (131 atoms): 36 s on one shared H100.", "rev-vdW-DF2 relaxation of a slab, 6 runs (108 to 131 atoms): 110 to 5,229 s each on 16 vCPUs (AMD EPYC, Intel Xeon).", "rev-vdW-DF2 single point on a slab, with a search for lower electronic states, 3 runs (108 to 131 atoms): 54 to 2,261 s each on 16 vCPUs (AMD EPYC, Intel Xeon).", "r²SCAN+rVV10 single point on a slab, with a search for lower electronic states, 2 runs (108 to 131 atoms): 330 to 425 s each on 16 vCPUs (AMD EPYC, Intel Xeon).", "optB88-vdW single point on a slab, with a search for lower electronic states, 2 runs (108 to 131 atoms): 64 to 80 s each on 16 vCPUs (AMD EPYC).", "RPBE single point on a slab, with a search for lower electronic states, 2 runs (108 to 131 atoms): 70 s each on 16 vCPUs (AMD EPYC).", "rev-vdW-DF2 force constants of an adsorbate by finite differences in the DFT code, 4 runs (131 atoms): 1,828 to 5,081 s each on 16 vCPUs (AMD EPYC, Intel Xeon)."]}